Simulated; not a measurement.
{"formula": "Ca2IrSi2", "space_group": "P4/mbm", "property": "optical response and colour of a metal", "method": {"name": "r²SCAN", "program": "dft", "known_error": "In our tests on 21 metals, its reflectance near 633 nm missed the measured one by 4 percentage points in the median, but by 19 to 28 in copper, TiN and AuAl₂, and in an earlier test by 38 in VN."}, "notes": ["The spectrum is that of independent particles, without local fields or spin–orbit coupling. The free electrons' damping isn't calculated, but taken as 0.1 eV. The transitions between bands are smeared by 0.1 eV, and their lifetimes, which would smooth peaks and dips, are left out.", "A reflectance is a flat surface's at normal incidence, and the colour is that of its mirror reflection in daylight. They and ε are means over polarisations. The film is free-standing and has that mean ε, and the sunlight is AM1.5G. The sphere is far smaller than the wavelength, and a value for a range is a mean over photon energy. The dip is the lowest clear local minimum from 390 to 750 nm, and its place is only rough.", "The lowest plasmon is taken as the first energy at which ε₁ rises through zero with an ε₂ under 2, or under 5 if that zero is sharp. The strongest peak of energy loss can lie far higher. Over 8 eV ε₁ often grazes zero, so the plasmon can be many eV wide, and another zero could have counted. Its energy hasn't been tested against measurement."], "caution": "The crystal's structure or ground state is in some doubt; see the notes after the results.", "values": {"unscreened_plasma_energy_of_free_electrons_eV": 3.02, "least_unscreened_plasma_energy_over_polarisations_eV": 2.01, "polarisation_of_plasmon_and_onset": "across c", "lowest_plasmon_eV": 15.05, "interband_onset_eV": null, "reflectance_percent": {"450 nm": 39, "550 nm": 42, "633 nm": 38, "650 nm": 38}, "permittivity_at_633_nm": {"ε1": 8.4, "ε2": 13}, "dip_in_reflectance": {"wavelength_nm": 640, "reflectance_percent": 38}, "interband_ε2": {"0.5 eV": 11, "0.75 eV": 7.6, "1 eV": 19, "1.25 eV": 20, "1.5 eV": 11, "2 eV": 13, "3 eV": 14, "5 eV": 8.6}, "colour_CIELAB": {"L*": 70, "a*": -5, "b*": 1, "C*": 5}, "sunlight_absorbed_by_an_opaque_piece_percent": 56, "daylight_through_a_10_nm_film_percent": 33, "width_of_hyperbolic_range_eV": 0.0, "absorption_of_a_small_sphere_in_water_um2_per_um3": {"400 to 700 nm": 14, "700 to 1350 nm": 5.8}, "mean_interband_ε2_from_800_to_2500_nm": 14}, "structure": {"cell": {"a": 6.473, "c": 4.623}, "sites": [["Ca", "4g", 0.179, 0.679, 0], ["Ir", "2b", 0, 0, 0.5], ["Si", "4h", 0.3665, 0.8665, 0.5]], "relaxed_in": "r²SCAN", "starting_structure": "a calculated one from the Alexandria database"}, "ground_state": {"method": "r²SCAN", "program": "dft", "energy_above_hull_meV_per_atom": 102, "magnetic_order": "none"}, "notes_on_the_results": {"notes": ["The free electrons' plasma energy is 3.02 eV (3.4 across c and 2.0 along c). The plasmon is given for light polarised across c, where the crystal conducts best. That polarisation's ε₁ first rises through zero at 0.66 eV, but with an ε₂ of 12 that is too damped to count as a plasmon. The lowest zero that is sharp, or has little loss, is the plasmon at 15.05 eV.", "Up to 8 eV, the mean ε₂ of the transitions between bands has local peaks of 23 at 1.1 eV, 14 at 3.0 eV and 8.9 at 5.1 eV. For light polarised across c, the ε₂ of the transitions between bands is already over 1 at 0.3 eV, the lowest energy that is looked at, so no onset is given. A clear window, in which it stays under 1 just above the plasmon, is looked for only where the plasmon lies under 5 eV.", "At 633 nm, by axis, ε is 5.4 + 7.8i across c and 14 + 22i along c. Depending on the polarisation, it reflects 32% across c and 50% along c, a contrast of 19 points by the unrounded values.", "Between 0.5 and 5 eV, a small sphere of it in water absorbs with its most prominent peak at 3.40 eV, where its cross-section for each volume is 36 μm² per μm³ and ε is −1.1 + 8.3i for the polarisation that absorbs most. By 5 eV that cross-section has risen further, to 44. The sphere's plasmon needs ε₁ near −3.5 and a small ε₂.", "From 5.82 eV to 7.19 eV, ε₁ is negative for one polarisation and positive for another, and that is the widest of several such stretches. But to count as hyperbolic it has to be larger in size than ε₂ in both, and no such range is 0.05 eV wide. Within that stretch it comes nearest at 6.82 eV, where ε is −2.1 + 7.2i across c and 2.5 + 8.6i along c.", "The remaining notes are on the crystal's structure and ground state.", "Another structure of this formula, one from OQMD in space group C2/m, lies 76 meV per atom below the crystal."]}, "run_times": {"this_property": ["r²SCAN single point with independent-particle optics (10 atoms, 300 k-points, 150-point k-mesh for the optics, 133 bands, k·p interpolation between the k-points): 71 s on 4 vCPUs (Intel Xeon)."]}}